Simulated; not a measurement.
{"formula": "CaLaNi6Pd2B2", "space_group": "P6/mmm", "property": "orbital make-up of the electronic states", "method": {"name": "r²SCAN, with Löwdin's projections of the states", "program": "our DFT code", "known_error": "In our tests on 61 crystals, our DFT code and VASP agreed within 0.05 eV on a centre and 1 point on a share nine times in ten, but another choice of orbitals often changes a share by 10 to 60% of itself, and typically moves a centre by 0.1 eV, or by 0.3 for an early metal's d and 0.7 for a metal's p."}, "notes": ["Our DFT code projects the states on free atoms' orbitals, made orthogonal by Löwdin's method, and our own script averages over energy, so counts and shares are approximate.", "A shell's centre is the mean energy of the middle 80% of its filled states, over all its element's atoms, and its marks are the means around their 10% and 90% points. Its count includes its share of the bonds, so a formally empty shell has one too.", "Energies are from the Fermi level, and states are counted down to −12 eV, or −17 for La 5d and B 2p. A shell may have gaps between its marks, so its centre is a mean and needn't be a level. Weight in a distant band can pull a mark far out, and the centre too.", "Densities of states are of both spins, and are converged to about 5%, except beside narrow peaks and in dips. Those at the Fermi level are averaged over about 0.1 eV, so beside a steep edge they take in its tail.", "The rest of the states lies in shells that aren't named, such as most elements' outer s, or in no orbital, as between the atoms. Most metals' empty p shells aren't projected on, so their neighbours' counts and shares take in part of that weight.", "The empty d shell of Ca is projected on for the shares, and not for the counts.", "The d shells of Ca and La are wide enough to take in part of the neighbours' states, so their weight in the filled states and at the Fermi level can be too high.", "The f shell of La is empty in the free atom, so its count is mixed in from other states, and its weight in the filled states and at the Fermi level depends much on the projection."], "structure": {"cell": {"a": 5.125, "c": 7.104}, "sites": [["Ca", "1a", 0, 0, 0], ["La", "1b", 0, 0, 0.5], ["Ni", "6i", 0.5, 0, 0.3054], ["Pd", "2c", "1/3", "2/3", 0], ["B", "2d", "1/3", "2/3", 0.5]], "relaxed_in": "r²SCAN", "starting_structure": "a calculated one from the Open Quantum Materials Database"}, "values": {"filled_shells": {"La 5d": {"electrons_per_atom": 2.4, "centre_eV": -3.6, "lower_mark_eV": -7.9, "upper_mark_eV": -1.3}, "La 4f": {"electrons_per_atom": 0.3, "centre_eV": -2.41, "lower_mark_eV": -5.1, "upper_mark_eV": -1.0}, "Ni 3d": {"electrons_per_atom": 8.8, "centre_eV": -2.1, "lower_mark_eV": -4.0, "upper_mark_eV": -0.9}, "Pd 4d": {"electrons_per_atom": 9.5, "centre_eV": -2.81, "lower_mark_eV": -4.1, "upper_mark_eV": -1.0}, "B 2p": {"electrons_per_atom": 2.7, "centre_eV": -4.36, "lower_mark_eV": -6.9, "upper_mark_eV": -1.6}}, "states_at_the_fermi_level_per_eV_per_atom": 0.34, "mean_states_per_eV_per_atom_in_ranges_from_the_fermi_level": {"−1.5 to 0 eV": 1.3, "−0.3 to 0 eV": 0.33, "0 to 0.3 eV": 0.42, "0 to 1.5 eV": 0.42}, "shares_at_the_fermi_level_percent": {"Ni 3d": 43, "Pd 4d": 12, "B 2p": 10, "La 5d": 6, "Ca 3d": 4, "La 4f": 1, "the rest": 24}, "states_at_the_fermi_level_per_eV_per_atom_of_its_element": {"Ca 3d": 0.18, "La 5d": 0.26, "La 4f": 0.031, "Ni 3d": 0.29, "Pd 4d": 0.25, "B 2p": 0.21}}, "ground_state": {"method": "r²SCAN", "program": "our DFT code", "energy_above_hull_meV_per_atom": 42, "magnetic_order": "none"}, "notes_on_the_results": {"notes": ["Within 1.5 eV of the Fermi level the density of states, per eV and atom and averaged over about 0.1 eV, is highest (2.61) at −1.30 eV. Within 1.5 eV of the Fermi level it is lowest (0.25) at +0.95 eV."]}, "run_times": {"this_property": ["Our DFT code, r²SCAN single point with density of states, 2 runs (12 atoms, 320 k-points, 2,250-point k-mesh for the density of states): 13 to 15 s each on 16 vCPUs (AMD EPYC).", "Of these, the runs added for the analysis of the shells (methods run: r²SCAN) used 3.5 vCPU-minutes.", "Of these, the runs added for the analysis of the Fermi level (methods run: r²SCAN) used 4.0 vCPU-minutes.", "A calculation may also rest on runs that weren't added for it."]}}